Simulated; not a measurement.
{"formula": "MnTa3S6", "space_group": "P6_322", "property": "relaxed structure and formation energy", "method": {"name": "r²SCAN", "program": "dft", "known_error": "On magnetic metals in our tests, it missed measured formation enthalpies by 0.08 eV per atom and volumes by 2% on average. Its competing phases and elements may have used any of our builds. Put on one zero, their energies agreed within 0.13 meV per atom in nine of ten, but about one magnetic run in fifty ended in another state."}, "notes": ["A learned potential took the relaxation's first steps, and DFT finished it. No distortion of lower symmetry was looked for, except any that an order of spins or orbitals brings, so the crystal may be unstable against one.", "The values with spin–orbit coupling rest on a further run, with no atom moved and the spins started along c. All the others leave it out.", "The hull is built from a list of measured and predicted phases of these elements, in the same method. Most of those were relaxed by a learned potential and then loosely by DFT, which in a few left the potential's cell as it was.", "In our tests the cohesive energies of 22 transition metals missed by 0.4 eV per atom on average, and a compound carries its elements' errors in proportion.", "The states at the Fermi level are averaged over about 0.1 eV.", "A label such as Ta1 counts that element's sites, in the structure's order.", "Our list of phases has no other structure of this formula, so none was compared.", "The relaxed crystal is itself among the listed phases, one from the Materials Project.", "Without a U, r²SCAN can turn an insulating sulfide or selenide with moments into a metal, as r²SCAN did GaV₄S₈ in our tests, though most such metals had no gap in HSE06 either.", "r²SCAN can give a metal moments that are too large, or that the real one lacks, and can choose the wrong order."], "values": {"formation_energy_eV_per_atom": -1.276, "energy_above_hull_meV_per_atom": 0, "cohesive_energy_eV_per_atom": 5.76, "band_gap_eV": 0.0, "states_at_fermi_level_per_eV_per_atom": 0.27, "unenhanced_sommerfeld_coefficient_mJ_per_K2_per_mol_of_atoms": 0.65, "density_g_per_cm3": 7.16, "volume_Å3_per_atom": 18.33, "magnetic_order": "ferromagnetic", "kind_of_order_is_decided_in_this_method": true, "net_moment_μB_per_formula_unit": 4.37, "formation_energy_with_spin_orbit_eV_per_atom": -1.27, "band_gap_with_spin_orbit_eV": 0.0, "states_at_fermi_level_with_spin_orbit_per_eV_per_atom": 0.27, "dimensions_of_bonding": 3, "is_polar": false, "nearest_neighbours_Å": {"Ta–S": 2.47, "Mn–S": 2.52}, "neighbours": {"Mn": "6 S at 2.52 Å and 2 Ta at 3.17 Å [MnS₆ octahedron, angles 84 to 96°]", "Ta1": "6 S at 2.47 Å and 6 Ta at 3.34 Å [TaS₆ trigonal prism]", "Ta2": "6 S (3 at 2.47 and 3 at 2.50 Å), 1 Mn at 3.17 Å and 6 Ta at 3.34 Å [TaS₆ trigonal prism]", "S": "3 Ta (2 at 2.47 and 1 at 2.50 Å) and 1 Mn at 2.52 Å"}, "lowest_mixture_of_other_formulas": [{"formula": "MnTa4S8", "space_group": "P6_3/mmc", "share_of_atoms": 0.9, "formation_energy_eV_per_atom": -1.269, "structure_is_from": "the Materials Project"}, {"formula": "MnS", "space_group": "F-43m", "share_of_atoms": 0.061, "formation_energy_eV_per_atom": -1.12, "structure_is_from": "the Materials Project"}, {"formula": "Ta3S2", "space_group": "Aem2", "share_of_atoms": 0.038, "formation_energy_eV_per_atom": -0.88, "structure_is_from": "the Materials Project"}], "energy_above_that_mixture_meV_per_atom": -31}, "measured": ["Measured: band gap 0 eV (metallic, no gap)."], "structure": {"cell": {"a": 5.788, "c": 12.638}, "sites": [["Mn", "2c", "1/3", "2/3", 0.25], ["Ta", "2a", 0, 0, 0], ["Ta", "4f", "1/3", "2/3", 0.5011], ["S", "12i", -0.0023, 0.3304, 0.1232]], "relaxed_in": "r²SCAN", "before_relaxation": {"source": "a calculated one from the Materials Project", "space_group": "P6_322", "cell": {"a": 5.74, "c": 11.942}, "sites": [["Mn", "2c", "1/3", "2/3", 0.25], ["Ta", "2a", 0, 0, 0], ["Ta", "4f", "1/3", "2/3", 0.504], ["S", "12i", 0.004, 0.3356, 0.1333]]}}, "notes_on_the_results": {"notes": ["Through its 6 S, Mn shares faces with 2 Ta, and corners with 12 Ta. Through its 6 S, Ta1 shares edges with 6 Ta, and corners with 6 Mn. Through its 6 S, Ta2 shares a face with 1 Mn, edges with 6 Ta, and corners with 3 Mn.", "The formation energy is relative to antiferromagnetic δ-Mn (lower in r²SCAN than its usual form), bcc Ta and orthorhombic S₈.", "The MnS in the mixture lies 45 meV per atom below its usual form, which is in space group Fm-3m (COD 9008675).", "Its electrons could fill whole bands, but these overlap the next by at least 1.30 eV."]}, "run_times": {"relaxation_and_ground_state": ["The learned potential PET-OMat, first guess at the structure, which DFT may not use (20 atoms): 9 s on 4 vCPUs (AMD EPYC).", "r²SCAN single point, 2 runs (20 atoms, spin-polarised): 18 s (32 k-points) and 19 s (75 k-points, light settings) on 4 vCPUs (Intel Xeon).", "r²SCAN single point, 12 runs (spin-polarised): from 10 s (20 atoms, 196 k-points, light settings) to 59 s (40 atoms, 162 k-points) on 16 vCPUs (AMD EPYC), summing to 5.8 min.", "r²SCAN relaxation, 2 runs (20 atoms, 147 k-points, spin-polarised): 36 s (6 steps) and 57 s (7 steps) on 16 vCPUs.", "r²SCAN single point with band energies (20 atoms, 324 k-points, bands at 76 k-points, spin-polarised): 63 s on 16 vCPUs (AMD EPYC).", "r²SCAN single point with density of states (20 atoms, 75 k-points, 600-point k-mesh for the density of states, spin-polarised): 28 s on 16 vCPUs (AMD EPYC).", "r²SCAN+SOC single point with density of states (20 atoms, 75 k-points, 600-point k-mesh for the density of states): 66 s on 16 vCPUs (AMD EPYC).", "Together these used 2.7 vCPU-hours."]}}